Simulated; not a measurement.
{"formula": "Rb2MnF6", "space_group": "Fm-3m", "property": "band gap and magnetic moments under pressure", "method": {"name": "r²SCAN+U (U = 1.7 eV on Mn), from cells of slightly less and more volume with the shape and atoms relaxed, at 0 K", "program": "dft", "known_error": "In our tests of r²SCAN on nine mostly stiff crystals without moments, the gap's dE/d ln V was on average 1.0 eV from the measured one and its dE/dP 7 meV per GPa, though a soft crystal's error per GPa can be many times that, and those tests say nothing of a magnet's slopes."}, "notes": ["The remaining notes are on the crystal's structure and ground state.", "In our tests on five chlorides and bromides, the gap in r²SCAN with a U was up to 1.5 eV too narrow. We have tested no fluoride, whose gap may be several eV too narrow.", "r²SCAN+U can choose the wrong magnetic order, or give one to a crystal that really has none."], "caution": "Some of these results are doubtful; see the notes after them.", "values": {"gap_slope_with_pressure_meV_per_GPa": -14.0, "gap_slope_with_log_volume_eV": 0.29, "least_direct_gap_slope_with_log_volume_eV": 0.29, "log_moment_slope_with_log_volume": 0.02, "hydrostatic_bulk_modulus_GPa": 21.0}, "structure": {"cell": {"a": 8.472}, "sites": [["Rb", "8c", 0.25, 0.25, 0.25], ["Mn", "4a", 0, 0, 0], ["F", "24e", 0.214, 0, 0]], "relaxed_in": "r²SCAN+U (U = 1.7 eV on Mn)", "starting_structure": "a measured one from the Crystallography Open Database"}, "ground_state": {"method": "r²SCAN+U", "program": "dft", "energy_above_hull_meV_per_atom": 0, "band_gap_eV": 4.11, "magnetic_order": "ferromagnetic", "kind_of_order_is_decided_in_this_method": false}, "notes_on_the_results": {"notes": ["With 2% less and more volume (steps of 0.02 in ln V), and the shape and atoms relaxed, in the same magnetic order, the pressure changes by +0.44 and −0.40 GPa, which is a bulk modulus of 21.0 GPa.", "The r²SCAN+U gap changes by −6 meV when squeezed and by +5 meV when stretched, so dE/d ln V is 0.29 eV and dE/dP is −14.0 meV per GPa.", "The gap stays direct, so the least direct gap has nearly the same slope.", "The integral of the spin density's size, which is 0.37 μB per atom, changes by −0.04% when squeezed and by +0.04% when stretched, so d ln m/d ln V is 0.02. The net moment doesn't change.", "A slope of under 1 eV in the volume is within the method's error, so even its sign is unsure.", "The remaining notes are on the crystal's structure and ground state.", "The magnetic order is undecided, since the lowest states are too close to rank with confidence.", "The gap depends on the order: in r²SCAN+U and on the same k-points, another state, with opposed spins and no net moment, has a gap that is 0.06 eV wider."]}, "run_times": {"this_property": ["r²SCAN+U relaxation in a fixed cell, 3 runs (9 atoms, 7×7×7 k-mesh, spin-polarised): from 7 s (1 step) to 15 s (3 steps) on 16 vCPUs (AMD EPYC), summing to 30 s.", "r²SCAN+U single point with band energies, 3 runs (9 atoms, 7×7×7 k-mesh, bands at 23 k-points, spin-polarised): 15 s each on 4 vCPUs (AMD EPYC), summing to 45 s.", "Together these used 11 vCPU-minutes."]}}